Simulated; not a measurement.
{"formula": "Ti2FeCoIr2In2", "space_group": "P-4m2", "property": "relaxed structure and formation energy", "method": {"name": "r²SCAN", "program": "dft", "known_error": "On magnetic metals in our tests, it missed measured formation enthalpies by 0.08 eV per atom and volumes by 2% on average."}, "notes": ["A learned potential took the relaxation's first steps, and DFT finished it. No distortion of lower symmetry was looked for, except any that an order of spins or orbitals brings, so the crystal may be unstable against one.", "The values with spin–orbit coupling rest on a further run, with no atom moved and the spins started along c. All the others leave it out.", "The hull is built from a list of measured and predicted phases of these elements, in the same method. Most of those were relaxed by a learned potential and then loosely by DFT, which in a few left the potential's cell as it was.", "In our tests the cohesive energies of 22 transition metals missed by 0.4 eV per atom on average, and a compound carries its elements' errors in proportion.", "The states at the Fermi level are averaged over about 0.1 eV.", "A label such as Ir1 counts that element's sites, in the structure's order.", "Our list of phases has no other structure of this formula, so none was compared.", "r²SCAN puts the magnetic metals Cr, Fe and Co too low in energy beside many of their compounds, so one that has been made can seem unstable, most of all where that element is among its competing phases. In our tests, the formation energies of CoSb, Co₂P, Zr₂Co, HfCo₂, FeGe, FeSi and Cr₃Si lay about 0.1 to 0.2 eV per atom above measured ones, but those of Pt's alloys with Cr or Fe (CrPt₃, FePt, FePt₃ and Fe₃Pt) lay about as far below.", "r²SCAN can give a metal moments that are too large, or that the real one lacks, and can choose the wrong order."], "caution": "Some of these results are doubtful; see the notes after them.", "structure": {"cell": {"a": 4.412, "c": 6.253}, "sites": [["Ti", "2g", 0, 0.5, 0.2493], ["Fe", "1a", 0, 0, 0], ["Co", "1c", 0.5, 0.5, 0.5], ["Ir", "1b", 0.5, 0.5, 0], ["Ir", "1d", 0, 0, 0.5], ["In", "2g", 0, 0.5, 0.7479]], "relaxed_in": "r²SCAN", "before_relaxation": {"source": "a calculated one from the Open Quantum Materials Database", "space_group": "P-4m2", "cell": {"a": 4.407, "c": 6.241}, "sites": [["Ti", "2g", 0, 0.5, 0.2467], ["Fe", "1a", 0, 0, 0], ["Co", "1c", 0.5, 0.5, 0.5], ["Ir", "1b", 0.5, 0.5, 0], ["Ir", "1d", 0, 0, 0.5], ["In", "2g", 0, 0.5, 0.7492]]}}, "values": {"formation_energy_eV_per_atom": -0.439, "energy_above_hull_meV_per_atom": 113, "cohesive_energy_eV_per_atom": 5.16, "band_gap_eV": 0.0, "states_at_fermi_level_per_eV_per_atom": 0.45, "unenhanced_sommerfeld_coefficient_mJ_per_K2_per_mol_of_atoms": 1.07, "density_g_per_cm3": 11.25, "volume_Å3_per_atom": 15.21, "magnetic_order": "antiferromagnetic", "kind_of_order_is_decided_in_this_method": false, "net_moment_μB_per_formula_unit": 0.0, "formation_energy_with_spin_orbit_eV_per_atom": -0.433, "band_gap_with_spin_orbit_eV": 0.0, "states_at_fermi_level_with_spin_orbit_per_eV_per_atom": 0.46, "dimensions_of_bonding": 3, "is_polar": false, "nearest_neighbours_Å": {"Co–In": 2.7, "Ir–In": 2.7, "Ti–Fe": 2.7, "Ti–Ir": 2.7}, "neighbours": {"Ti": "2 Fe at 2.70 Å, 4 Ir (2 at 2.70 and 2 at 2.71 Å), 2 Co at 2.71 Å and 6 In (5 at 3.12 and 1 at 3.13 Å)", "Fe": "4 Ti at 2.70 Å, 4 In at 2.71 Å and 6 Ir (4 at 3.12 and 2 at 3.13 Å)", "Co": "4 In at 2.70 Å, 4 Ti at 2.71 Å and 6 Ir (4 at 3.12 and 2 at 3.13 Å)", "Ir1": "4 Ti at 2.70 Å, 4 In at 2.71 Å, 4 Fe at 3.12 Å and 2 Co at 3.13 Å", "Ir2": "4 In at 2.70 Å, 4 Ti at 2.71 Å, 4 Co at 3.12 Å and 2 Fe at 3.13 Å", "In": "2 Co at 2.70 Å, 4 Ir (2 at 2.70 and 2 at 2.71 Å), 2 Fe at 2.71 Å and 6 Ti (5 at 3.12 and 1 at 3.13 Å)"}, "lowest_mixture_of_other_formulas": [{"formula": "Ti3Ir2In3", "space_group": "P-62m", "share_of_atoms": 0.4, "formation_energy_eV_per_atom": -0.617, "structure_is_by_analogy": true}, {"formula": "Ti2Ir3In2", "space_group": "R-3m", "share_of_atoms": 0.35, "formation_energy_eV_per_atom": -0.716, "structure_is_by_analogy": true}, {"formula": "FeCo", "space_group": "Pm-3m", "share_of_atoms": 0.25, "formation_energy_eV_per_atom": -0.219, "structure_is_from": "the Materials Project"}], "energy_above_that_mixture_meV_per_atom": 113}, "notes_on_the_results": {"notes": ["The formation energy is relative to ω-Ti (lower in r²SCAN than its usual form), ferromagnetic bcc Fe, ferromagnetic fcc Co (lower in r²SCAN than its usual form), fcc Ir and tetragonal In.", "The magnetic order is undecided, since the lowest states are too close to rank with confidence."]}, "run_times": {"relaxation_and_ground_state": ["The learned potential PET-OMat, first guess at the structure, which DFT may not use (8 atoms): 9 s on 4 vCPUs (AMD EPYC).", "r²SCAN single point, 12 runs (8 atoms): from 19 s (392 k-points, light settings) to 4.7 min (720 k-points, spin-polarised) on 4 vCPUs (Intel Xeon), summing to 20 min.", "r²SCAN single point, 12 runs (spin-polarised): from 23 s (16 atoms, 144 k-points, light settings) to 3.0 min (16 atoms, 200 k-points, light settings) on 16 vCPUs, summing to 15 min.", "r²SCAN relaxation, 4 runs (spin-polarised): from 54 s (8 atoms, 294 k-points, 5 steps) to 5.4 min (16 atoms, 144 k-points, 8 steps) on 16 vCPUs, summing to 9.7 min.", "r²SCAN single point with band energies (16 atoms, 360 k-points, bands at 184 k-points, spin-polarised): 2.1 min on 16 vCPUs (AMD EPYC).", "r²SCAN single point with density of states (16 atoms, 5×5×5 k-mesh, 10×10×10 k-mesh for the density of states, spin-polarised): 95 s on 16 vCPUs (AMD EPYC).", "r²SCAN+SOC single point with density of states (16 atoms, 5×5×5 k-mesh, 10×10×10 k-mesh for the density of states): 16 min on 16 vCPUs (AMD EPYC).", "Together these used 13 vCPU-hours."]}}